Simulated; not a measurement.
{"formula": "CdO", "space_group": "Fm-3m", "property": "sound speeds, the Debye temperature, and rough estimates of the thermal conductivity", "method": {"name": "Christoffel's equation for sound, starting from the crystal as relaxed in SCAN", "program": "VASP 6.6.1", "run_in": "SCAN", "by_quantity": ["Debye temperature, longitudinal speed of sound, transverse speed of sound: SCAN, from the elastic constants"], "in_general": "The elastic constants, from strained cells in the ground state's own method, give the speeds and the Debye temperature. Cahill's model gives the conductivity of a glass, and Slack's formula a rough one for the crystal, with no scattering calculated and the anharmonicity guessed from Poisson's ratio. In our test on 51 measured crystals, with r²SCAN's elastic constants, Slack's was typically off by a factor of 2.6, either way. The ground state's own program gives the stresses. Our own scripts fit the elastic constants to them, and apply the published formulas."}, "values": {"longitudinal_sound_speed_of_a_polycrystal_in_km/s": 5.18, "shear_sound_speed_of_a_polycrystal_in_km/s": 2.53, "Debye_mean_of_the_sound_speeds_in_km/s": 2.84, "highest_sound_speed_in_any_direction_in_km/s": 5.2, "lowest_sound_speed_in_any_direction_in_km/s": 2.51, "acoustic_impedance_of_a_polycrystal_in_MRayl": 42.6, "Debye_temperature_from_the_elastic_constants_in_K": 360, "least_lattice_thermal_conductivity_at_300_K_by_Cahill's_model_in_W/(m_K)": 0.92, "lattice_thermal_conductivity_at_300_K_by_Slack's_formula_in_W/(m_K)": null}, "structure": {"cell": {"a": 4.699}, "sites": [["Cd", "4a", 0, 0, 0], ["O", "4b", 0.5, 0.5, 0.5]], "relaxed_in": "SCAN", "starting_structure": "a measured one from the Crystallography Open Database"}, "notes_on_the_results": {"notes": ["Sound, from the elastic constants by VASP's SCAN: in a polycrystal 5.18 km/s lengthwise and 2.53 in shear, from a bulk modulus of 150 GPa, a shear modulus of 52.6 GPa and a density of 8.22 g/cm³. Its acoustic impedance is 42.6 MRayl.", "The three waves' speeds in km/s are 5.20, 2.51 and 2.51 along a. Over all directions they range from 2.51 to 5.20.", "Debye temperature: 360 K, from a mean speed of 2.84 km/s, which is over the single crystal's directions and weights the slowest waves most.", "Cahill's model gives 0.92 W/(m K) at 300 K for the conductivity that its lattice would have as a glass, which is roughly the least that it could have.", "In SCAN it is a metal, whose electrons carry and scatter heat, so Slack's estimate is left out."]}, "run_times": {"this_calculation": ["The learned potential PET-OMat, finite-difference Hessian to precondition DFT's relaxation, 2 runs (2 atoms): 1 s each on 4 vCPUs (AMD EPYC).", "VASP, SCAN relaxation in a fixed cell for the elastic constants, 2 runs (2 atoms, 25×25×25 k-mesh, 1 step): 3.1 to 3.9 min each on 16 vCPUs (AMD EPYC).", "Together these used 1.9 vCPU-hours."]}}